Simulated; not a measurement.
{"formula": "CeRu4P12", "space_group": "Im-3", "property": "relaxed structure and ground state", "method": {"name": "PBEsol", "program": "dft", "in_general": "The crystal is relaxed with density functional theory in a plane-wave PAW code, using PBEsol, a GGA functional, with spin. DFT starts from a learned potential's guess (PET-MAD or PET-OMat) where that lies near the starting structure, and from the starting structure too where the guess goes far. A few collinear magnetic orders are tried wherever a moment survives, and the relaxation keeps the starting symmetry unless such an order lowers it. All this is at 0 K, for perfectly ordered crystals, without zero-point energy, spin–orbit coupling, a Hubbard U or long-range dispersion forces."}, "notes": ["Ce's 4f electrons are in the valence. Functionals often place such levels poorly, and we haven't tested PBEsol on them."], "structure": {"cell": {"a": 8.008}, "sites": [["Ce", "2a", 0, 0, 0], ["Ru", "8c", 0.25, 0.25, 0.25], ["P", "24g", 0, 0.1447, 0.3555]], "relaxed_in": "PBEsol", "starting_structure": "a calculated one from the Materials Project", "before_relaxation": {"space_group": "Im-3", "cell": {"a": 8.055}, "sites": [["Ce", "2a", 0, 0, 0], ["Ru", "8c", 0.25, 0.25, 0.25], ["P", "24g", 0, 0.1433, 0.3565]]}}, "values": {"volume_Å3_per_atom": 15.1, "density_g_per_cm3": 5.93, "formation_energy_eV_per_atom": -0.777, "band_gap_eV": 0.15, "least_direct_gap_eV": 0.17, "magnetic_order": "none"}, "notes_on_the_results": {"notes": ["Relaxed CeRu₄P₁₂: space group Im-3, 17 atoms in the primitive cell, 15.10 Å³ per atom, 5.93 g/cm³", "Neighbours: Ce has 12 P at 3.07 Å and 8 Ru at 3.47 Å [distorted CeP₁₂ icosahedron]. Ru has 6 P at 2.33 Å and 2 Ce at 3.47 Å [RuP₆ octahedron, angles 82 to 98°]. P has 2 P at 2.31 and 2.32 Å, 2 Ru at 2.33 Å and 1 Ce at 3.07 Å.", "Formation energy: −0.777 eV per atom, from fcc Ce (space group Fm-3m), hcp Ru (space group P6_3/mmc) and black P (space group Cmce; measured enthalpies usually start from red P or else from white P, which lies higher).", "Magnetism: no moments. No lower state came from starting with parallel or opposed spins.", "Band gap (PBEsol): 0.15 eV, indirect, from Γ to a point near k = (0.41, 0, 0.27). The least direct gap is 0.17 eV, at Γ. Here k is in the reciprocal axes of the conventional cell."]}, "run_times": {"this_calculation": ["PBEsol single point, 7 runs: from 4 s (17 atoms, 6×6×6 k-mesh) to 36 s (34 atoms, 3×3×3 k-mesh, spin-polarised, light settings) on 4 vCPUs, summing to 1.7 min.", "PBEsol single point (34 atoms, 32 k-points, spin-polarised, light settings): 16 s on 16 vCPUs (AMD EPYC).", "PBEsol relaxation (17 atoms, 5×5×5 k-mesh, 5 steps): 18 s on 4 vCPUs (AMD EPYC).", "PBEsol single point with band energies, 2 runs (17 atoms, 5×5×5 k-mesh): 5 s (bands at 10 k-points) and 11 s (bands at 35 k-points) on 4 vCPUs.", "Together these used 13 vCPU-minutes."]}}